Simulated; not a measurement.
{"formula": "Na2C2O4N8·3H2O", "space_group": "C2", "property": "piezoelectric response", "method": {"name": "r²SCAN, from the Berry phases and stresses of strained cells, the Born charges and the vibrations at Γ, at 0 K", "program": "dft", "known_error": "In our tests of r²SCAN on three crystals like wurtzite, d₃₃ was 2 to 20% from the measured one, and a soft crystal's coefficients, or those whose electrons' and atoms' parts largely cancel, can be much further off."}, "notes": ["The H nuclei's zero-point motion is left out, and can change the response greatly where a hydrogen bond is short or a group of atoms turns easily.", "The coefficients are the independent ones of one domain, in Voigt's notation, with x along a and y in the plane of a and b. e is for a held strain, and d for a free crystal. Both change sign in the inverted crystal.", "The remaining notes are on the crystal's structure and ground state.", "The gap in r²SCAN is typically 20 to 30% too narrow, by our tests."], "caution": "Some of these results are doubtful; see the notes after them.", "values": {"largest_longitudinal_e_C_per_m2": 0.12, "largest_longitudinal_d_pC_per_N": null, "largest_shear_d_pC_per_N": null, "size_of_hydrostatic_d_pC_per_N": 0.4, "largest_longitudinal_g_mV_m_per_N": null, "largest_thickness_coupling_k2_percent": 0.5, "largest_shear_thickness_coupling_k2_percent": null, "largest_clamped_film_e31f_C_per_m2": 0.18, "largest_harvesting_figure_GPa": 0.81, "e_C_per_m2": {"e14": 0.05, "e16": -0.07, "e21": -0.13, "e22": 0.02, "e23": 0.02, "e25": 0.07, "e34": 0.05, "e36": 0.02}, "d_pC_per_N": null, "elastic_constants_GPa": {"C11": 48.9, "C12": 22.2, "C13": 18.5, "C22": 65.0, "C23": 12.6, "C33": 24.8, "C44": 3.9, "C55": 8.8, "C66": 16.3, "C15": -8.8, "C25": -3.6, "C35": 0.2, "C46": -3.0}}, "structure": {"cell": {"a": 8.803, "b": 12.433, "c": 6.102, "beta": 129.2}, "sites": [["Na", "4c", 0.2286, 0, 0.5855], ["C", "4c", 0.1064, 0.2753, 0.4206], ["O", "2a", 0, 0.5868, 0], ["O", "4c", 0.0937, 0.9613, 0.8202], ["O", "4c", 0.1599, 0.7394, 0.8611], ["O", "4c", 0.2474, 0.1152, 0.2826], ["N", "4c", 0.0524, 0.3721, 0.4602], ["N", "4c", 0.0564, 0.1808, 0.4633], ["N", "4c", 0.2097, 0.2928, 0.3265], ["N", "4c", 0.2353, 0.7123, 0.7481], ["H", "4c", 0.0571, 0.6347, 0.9425], ["H", "4c", 0.1342, 0.8866, 0.8726], ["H", "4c", 0.1565, 1.0028, 0.9919]], "relaxed_in": "r²SCAN", "starting_structure": "a measured one from the Crystallography Open Database"}, "ground_state": {"method": "r²SCAN", "program": "dft", "energy_above_hull_meV_per_atom": 477, "magnetic_order": "none"}, "notes_on_the_results": {"notes": ["Strain coefficients, for a free crystal, as calculated but too unsure to count: d₁₄ = 9.7, d₁₆ = −2.6, d₂₁ = −3.4, d₂₂ = 1.2, d₂₃ = 2.6, d₂₅ = 4.7, d₃₄ = 16.5 and d₃₆ = 4.5 pC/N.", "The longitudinal e is largest in size along (x, y, z) = (−0.79, 0.56, 0.25), at −0.12 C/m². Of that, −0.19 comes from the electrons with the atoms held, and +0.07 from the atoms' shifts, to which the vibration at 1302 cm⁻¹ (93% N, by kinetic energy) gives +0.19.", "A plate's most nearly longitudinal thickness vibration has a coupling k² of up to 0.5%, with the plate's normal along (x, y, z) = (0.23, 0.50, 0.83). Along it, the static permittivity with the cell held is 3.5, and the stiffness against stretching is 25 GPa. A shear thickness vibration's k² is too unsure to count as a result, since a small error in the forces would change it by more than a quarter.", "In a film that its substrate holds in the plane, the transverse coefficient e₃₁,f, which is the charge on its faces for a stretch in the plane, is up to 0.18 C/m² in size, with the film's normal along (x, y, z) = (0.10, 0.93, 0.35). With that normal, e₃₁,f is −0.18 C/m² for a stretch along (x, y, z) = (0.93, 0.04, −0.36), against −0.01 for one across that. Of the −0.18, −0.11 comes from the electrons with the atoms held, and −0.07 from the atoms' shifts, to which the vibration at 197 cm⁻¹ (42% Na, 38% O and 15% N, by kinetic energy) gives −0.16. The harvesting figure e₃₁,f²/ε is up to 0.81 GPa, with the normal along (x, y, z) = (0.12, 0.90, 0.41), where e₃₁,f is 0.17 C/m² in size and the film's relative permittivity is 4.3.", "The strain coefficients d are too unsure to count one by one, since together they would change by more than a quarter with C₁₁, C₂₂, … C₆₆ each 1 GPa stiffer and the vibrations stiffer by their likely error. Most of that change comes from the elastic constants. So stiffened, the largest longitudinal d would be 5.9 pC/N, a plate's largest voltage coefficient g would be 187 mV m/N and the largest shear coefficient would be 12.1 pC/N. The hydrostatic coefficient, which is the polarisation that an equal pressure on all sides gives, is less sensitive, and is 0.4 pC/N in size. For a field along the polar axis, in whichever sense gives the larger result, the least of the three principal strain coefficients is −3.4 pC/N.", "Those oversensitive figures came out as follows: the shear k² 3.7%, the largest longitudinal d 8.8 pC/N, a plate's largest g 267.7 mV m/N and the largest shear coefficient 18.8 pC/N."]}, "run_times": {"this_property": ["r²SCAN DFPT Γ-point phonons, permittivity and Born charges with their ground state (25 atoms, 60 k-points, further k-points of its own for the field's response): 83 s on 16 vCPUs (AMD EPYC).", "r²SCAN single point with Berry-phase polarisation, 9 runs (25 atoms, 6×6×6 k-mesh): 14 to 41 s each on 16 vCPUs, summing to 3.2 min.", "Together these used 74 vCPU-minutes."]}}